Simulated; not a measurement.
{"formula": "CaMnCuGe2", "space_group": "I-4m2", "property": "electric field gradients and quadrupole couplings", "method": {"name": "r²SCAN", "program": "dft", "known_error": "In our tests on 74 crystals, none a known magnet or with a U, 83 quadrupole couplings lay typically 10% from the measured ones, but small ones can be far off, and in four salts with nearly degenerate d orbitals Fe's Mössbauer splittings were mostly 1.6 to 3 times too large."}, "notes": ["The gradients are for atoms at rest. Vzz is the tensor's principal value of largest size. A coupling is the size of eQVzz/h, for the isotope's tabulated quadrupole moment Q (Stone, IAEA, INDC(NDS)-0833, 2021).", "The gradients are those of the magnetic state, whose order, uneven filling of the orbitals or slight distortion can give a site a gradient or an asymmetry that the structure's symmetry forbids. Where it makes a site's atoms differ, the largest is given. An NQR line leaves out the hyperfine field of that order, which would split it.", "The remaining notes are on the crystal's structure and ground state.", "r²SCAN can give a metal moments that are too large, or that the real one lacks, and can choose the wrong order."], "caution": "Some of these results are doubtful; see the notes after them.", "structure": {"cell": {"a": 4.145, "c": 10.596}, "sites": [["Ca", "2a", 0, 0, 0], ["Mn", "2c", 0, 0.5, 0.25], ["Cu", "2d", 0, 0.5, 0.75], ["Ge", "4e", 0, 0, 0.3805]], "relaxed_in": "r²SCAN", "starting_structure": "a calculated one from the Alexandria database"}, "values": {"sites": {"Ca": {"Vzz_1e21_V_per_m2": -0.13, "asymmetry": 0.0, "isotope": "43Ca", "quadrupole_coupling_size_MHz": 0.13, "highest_NQR_line_MHz": 0.028}, "Mn": {"Vzz_1e21_V_per_m2": -0.71, "asymmetry": 0.0, "isotope": "55Mn", "quadrupole_coupling_size_MHz": 5.68, "highest_NQR_line_MHz": 1.7}, "Cu": {"Vzz_1e21_V_per_m2": 0.32, "asymmetry": 0.0, "Vzz_axis": "along c", "isotope": "63Cu", "quadrupole_coupling_size_MHz": 1.71, "highest_NQR_line_MHz": 0.855}, "Ge": {"Vzz_1e21_V_per_m2": -8.17, "asymmetry": 0.83, "isotope": "73Ge", "quadrupole_coupling_size_MHz": 38.7, "highest_NQR_line_MHz": 6.07}}}, "ground_state": {"method": "r²SCAN", "program": "dft", "energy_above_hull_meV_per_atom": 13, "magnetic_order": "antiferromagnetic"}, "notes_on_the_results": {"notes": ["At Cu, a coarser mesh of k-points changes the gradient by 6%.", "By Löwdin's projections, Cu's d orbitals hold 9.72 electrons, and dxy + dx²−y² − (dxz + dyz)/2 − dz² is 0.00, with z along the axis of Vzz. These counts move charge from anions to cations, so they compare only between sites with like neighbours, and to about 0.03 electron. A positive imbalance makes Vzz more positive, but uneven p orbitals, which aren't counted, often outweigh it.", "At Ca, Mn and Ge, a coarser mesh of k-points may change the gradient by up to a quarter, or by 0.04 × 10²¹ V/m² where it is small.", "Where the asymmetry is near 1, Vzz's sign and axis say little."]}, "run_times": {"this_property": ["r²SCAN single point with electric field gradients, 2 runs (10 atoms, spin-polarised): 36 s (968 k-points) and 76 s (2,250 k-points) on 16 vCPUs (AMD EPYC).", "r²SCAN single point (10 atoms, 486 k-points, spin-polarised): 30 s on 16 vCPUs (AMD EPYC).", "Together these used 38 vCPU-minutes."]}}